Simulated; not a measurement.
{"formula": "Rb2CaCeS4", "space_group": "P2/m", "property": "electric field gradients and quadrupole couplings", "method": {"name": "r²SCAN+rVV10", "program": "dft", "known_error": "In our tests on 74 crystals, 83 quadrupole couplings of various elements lay typically 10% from the measured ones, and within 25% four times in five, though small ones can be far off."}, "notes": ["The gradients are for atoms at rest. Vzz is the tensor's principal value of largest size. A coupling is the size of eQVzz/h, for the isotope's tabulated quadrupole moment Q (Stone, IAEA, INDC(NDS)-0833, 2021). A site's number counts its element's sites in the structure's order.", "Spin–orbit coupling is left out, which can move the gradients at and beside Ce. In our tests it moved some heavy elements' by next to nothing, and Bi's in Bi₂Se₃ by over half.", "The remaining notes are on the crystal's structure and ground state.", "r²SCAN leaves the 4f electron of trivalent Ce at the Fermi level, which can make an insulator a metal. A partly filled 4f shell has several states in r²SCAN, and a calculation can end in one that is up to 0.1 eV per atom above the lowest.", "The gap in r²SCAN+rVV10 is typically 20 to 30% too narrow, by our tests."], "caution": "The crystal's structure or ground state is in some doubt; see the notes after the results.", "structure": {"cell": {"a": 7.096, "b": 4.169, "c": 7.936, "beta": 107.49}, "sites": [["Rb", "1a", 0, 0, 0], ["Rb", "1e", 0.5, 0.5, 0], ["Ca", "1f", 0, 0.5, 0.5], ["Ce", "1g", 0.5, 0, 0.5], ["S", "2m", 0.2464, 0, 0.6939], ["S", "2n", 0.2782, 0.5, 0.3054]], "relaxed_in": "r²SCAN+rVV10", "starting_structure": "a calculated one from the Alexandria database"}, "values": {"sites": {"Rb1": {"Vzz_1e21_V_per_m2": -5.63, "asymmetry": 0.11, "Vzz_axis": "at 46° to its shortest bond (to S)", "isotope": "87Rb", "quadrupole_coupling_size_MHz": 18.2, "highest_NQR_line_MHz": 9.1}, "Rb2": {"Vzz_1e21_V_per_m2": -6.86, "asymmetry": 0.26, "Vzz_axis": "at 43° to its shortest bond (to S)", "isotope": "87Rb", "quadrupole_coupling_size_MHz": 22.1, "highest_NQR_line_MHz": 11.2}, "Ca": {"Vzz_1e21_V_per_m2": 1.17, "asymmetry": 0.13, "isotope": "43Ca", "quadrupole_coupling_size_MHz": 1.16, "highest_NQR_line_MHz": 0.248}, "Ce": {"Vzz_1e21_V_per_m2": 9.52, "asymmetry": 0.7}, "S1": {"Vzz_1e21_V_per_m2": 0.84, "asymmetry": 0.8, "isotope": "33S", "quadrupole_coupling_size_MHz": 1.4, "highest_NQR_line_MHz": 0.773}, "S2": {"Vzz_1e21_V_per_m2": -1.49, "asymmetry": 0.07, "isotope": "33S", "quadrupole_coupling_size_MHz": 2.5, "highest_NQR_line_MHz": 1.25}}}, "ground_state": {"method": "r²SCAN+rVV10", "program": "dft", "energy_above_hull_meV_per_atom": 4, "magnetic_order": "none"}, "notes_on_the_results": {"notes": ["The remaining notes are on the crystal's structure and ground state.", "Its Ce comes out tetravalent, with no moment, which is doubtful in a compound without N, O, F or Cl: in our tests Ce was trivalent in all 30 such compounds that had a gap and a measured structure, though most of their formulas ask for that. So the real crystal, if it exists, may have moments on Ce, and then a narrower gap or none, whatever the method's usual error."]}, "run_times": {"this_property": ["r²SCAN+rVV10 single point with electric field gradients (8 atoms, 168 k-points): 49 s on 4 vCPUs (Intel Xeon)."]}}